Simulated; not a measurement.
{"formula": "K3FeAs2", "space_group": "Ibam", "property": "magnetic ordering temperature, exchange couplings and magnons", "method": {"name": "r²SCAN linear response, with a classical Monte Carlo", "program": "The DFT code and UppASD 6.0.2"}, "notes": ["The spins are turned slightly, with all the electrons free to relax, and the energy is mapped on E = −Σ J e·e over pairs of unit vectors, so a positive J favours parallel spins.", "The magnons are from linear spin-wave theory without anisotropy.", "The Curie–Weiss temperature is much rougher than an ordering temperature, and can have the wrong sign where couplings compete.", "A coupling's neighbours are the number of such pairs that an atom of its first site has, on average.", "With the same couplings, quantum spins S would have mean-field and Curie–Weiss temperatures (S + 1)/S times as large as these classical ones.", "The remaining notes are on the crystal's structure and ground state.", "r²SCAN puts the magnetic metals Cr, Fe and Co too low in energy beside many of their compounds, so one that has been made can seem unstable, most of all where that element is among its competing phases.", "r²SCAN's large moments can open a gap in a chalcogenide or pnictide of Fe, Co or Ni that is really a metal, as FeSe is, though a real gap may also be over twice as wide.", "r²SCAN+rVV10 can choose the wrong magnetic order, or give one to a crystal that really has none."], "caution": "Some of these results are doubtful; see the notes after them.", "values": {"neel_temperature_K": 142, "mean_field_temperature_K": 943, "curie_weiss_temperature_K": -1040, "model_keeps_the_order": true, "magnon_bandwidth_meV": 109, "fastest_magnon_speed_km_per_s": 54, "slowest_magnon_speed_km_per_s": 10, "mean_spins_with_what_they_induce_μB": {"Fe": 4.32}, "chief_couplings": [{"pair": "Fe–Fe", "distance_Å": 3.17, "neighbours": 2, "spins": "opposed", "J_meV": -123.4}, {"pair": "Fe–Fe", "distance_Å": 6.33, "neighbours": 2, "spins": "parallel", "J_meV": -3.8}, {"pair": "Fe–Fe", "distance_Å": 8.77, "neighbours": 8, "spins": "opposed", "J_meV": -0.7}]}, "structure": {"cell": {"a": 7.812, "b": 14.365, "c": 6.332}, "sites": [["K", "4a", 0, 0, 0.25], ["K", "8j", 0.2045, 0.3189, 0], ["Fe", "4b", 0.5, 0, 0.25], ["As", "8j", 0.1764, 0.5915, 0]], "relaxed_in": "r²SCAN+rVV10", "starting_structure": "a calculated one from the Alexandria database"}, "ground_state": {"method": "r²SCAN+rVV10", "program": "dft", "energy_above_hull_meV_per_atom": 32, "magnetic_order": "antiferromagnetic"}, "notes_on_the_results": {"notes": ["In this calculation it is an insulator.", "All of one atom's couplings add up to: Fe +244 meV. In such a sum each counts as positive where it favours this order. The model fades them out between 7 and 14 Å, and each sum is of the faded ones, though the chief couplings are given whole. In the model, parallel spins lie 257 meV per spin above this order, with the structure held.", "In the model this order is stable against every small turn, so no spiral, canting or other order lies lower.", "In one direction its order has next to no stiffness, since its layers or chains are hardly coupled or since couplings cancel, and a lone layer or chain of such spins never quite orders. So the Monte Carlo's figure is only an estimate: the temperature at which the order spreads across the finite sample that was simulated, or across one of its layers. Whether and where the real crystal orders would depend on its anisotropy and on quantum fluctuations, which are left out.", "The response is on a k-mesh of 64 points, with a smearing of 0.05 eV.", "For Cr, Mn, Fe and Ni, r²SCAN's couplings are usually too strong (judging by Alaei et al., arXiv:2504.15764). Classical spins order too low, which partly hides that in the temperature."]}, "run_times": {"this_property": ["r²SCAN single point (24 atoms, 24 k-points, spin-polarised, light settings): 17 s on 16 vCPUs (Intel Xeon).", "r²SCAN single point with exchange couplings (24 atoms, 64 k-points, spin-polarised): 3.4 min on 16 vCPUs (Intel Xeon).", "UppASD, classical Heisenberg Monte Carlo temperature scan with the model's ground state and spin waves (4 spins and 108 couplings per cell, supercells of some thousands of spins): 77 s on 2 vCPUs (AMD EPYC).", "UppASD, classical Heisenberg Monte Carlo temperature scan with the model's ground state and spin waves, repeated with runs 16 times as long (4 spins and 108 couplings per cell, supercells of some thousands of spins): 6.5 min on 4 vCPUs (AMD EPYC).", "Together these used 87 vCPU-minutes."]}}